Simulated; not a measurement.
{"formula": "Pa2SeBr8", "space_group": "C2/m", "property": "relaxed structure and formation energy", "method": {"name": "r²SCAN+rVV10", "program": "dft", "known_error": "On compounds of Pa to Cm in our tests, with or without rVV10, it missed over 50 measured formation enthalpies by 0.07 to 0.08 eV per atom and 147 volumes by 2.2% on average. Its competing phases and elements may have used any of our builds. Put on one zero, their energies agreed within 0.13 meV per atom in nine of ten, but about one magnetic run in fifty ended in another state."}, "notes": ["The values with spin–orbit coupling rest on a further run, with no atom moved. All the others leave it out. With Pa to Cm we haven't tested the coupling's effect on the formation energy against measurement, and it can differ much between functionals and between programs.", "The hull is built from a list of measured and predicted phases of these elements, in the same method. Most of those were relaxed by a learned potential and then loosely by DFT, which in a few left the potential's cell as it was.", "In our tests the cohesive energies of Th to Cm missed by up to 1 eV per atom.", "A label such as Br1 counts that element's sites, in the structure's order.", "Our list of phases has no other structure of this formula, so none was compared.", "Few compounds of Pa have been made, so a missing competing phase is likelier than usual.", "Protactinium has no stable isotope, so this crystal is radioactive.", "Where empty 5f levels set the gap, that in r²SCAN+rVV10 can be far narrower than a hybrid functional's, and we haven't tested it against measurement.", "With spin–orbit coupling a gap in r²SCAN+rVV10 is usually too narrow, so it needn't be nearer the real one than the gap without."], "caution": "Some of these results are doubtful; see the notes after them.", "structure": {"cell": {"a": 14.133, "b": 8.848, "c": 7.645, "beta": 113.42}, "sites": [["Pa", "4i", 0.1936, 0, 0.0067], ["Se", "2a", 0, 0, 0], ["Br", "4i", 0.1288, 0, 0.6326], ["Br", "4i", 0.2955, 0, 0.3826], ["Br", "8j", 0.137, 0.3128, 1.0048]], "relaxed_in": "r²SCAN+rVV10", "before_relaxation": {"source": "a calculated one from the Alexandria database", "space_group": "C2/m", "cell": {"a": 14.233, "b": 8.931, "c": 8.755, "beta": 109.56}, "sites": [["Pa", "4i", 0.1914, 0, 0.0005], ["Se", "2a", 0, 0, 0], ["Br", "4i", 0.1328, 0, 0.6784], ["Br", "4i", 0.2654, 0, 0.3228], ["Br", "8j", 0.1367, 0.3133, 0.9995]]}}, "values": {"formation_energy_eV_per_atom": -1.493, "energy_above_hull_meV_per_atom": 63, "cohesive_energy_eV_per_atom": 4.06, "band_gap_eV": 1.35, "gap_is_direct": true, "least_direct_gap_eV": 1.35, "density_g_per_cm3": 4.47, "volume_Å3_per_atom": 39.87, "magnetic_order": "none", "formation_energy_with_spin_orbit_eV_per_atom": -1.504, "band_gap_with_spin_orbit_eV": 1.08, "least_direct_gap_with_spin_orbit_eV": 1.08, "dimensions_of_bonding": 2, "is_polar": false, "nearest_neighbours_Å": {"Pa–Br": 2.63, "Pa–Se": 2.72}, "neighbours": {"Pa": "6 Br at 2.63 to 2.94 Å and 1 Se at 2.72 Å [PaBr₆Se pentagonal bipyramid]", "Se": "2 Pa at 2.72 Å (180° apart)", "Br1": "1 Pa at 2.63 Å", "Br2": "1 Pa at 2.65 Å", "Br3": "2 Pa at 2.88 and 2.94 Å (108° apart)"}, "lowest_mixture_of_other_formulas": [{"formula": "PaBr5", "space_group": "P2_1/c", "share_of_atoms": 0.818, "formation_energy_eV_per_atom": -1.562, "structure_is_from": "the Materials Project"}, {"formula": "PaSe2Br", "space_group": "P2_1/m", "share_of_atoms": 0.182, "formation_energy_eV_per_atom": -1.53, "structure_is_from": "our own calculations"}], "energy_above_that_mixture_meV_per_atom": 63}, "notes_on_the_results": {"notes": ["DFT reaches this structure both by itself and after a learned potential has taken the relaxation's first steps. No distortion of lower symmetry was looked for, except any that an order of spins or orbitals brings, so the crystal may be unstable against one.", "The crystal's relaxation moved far from the starting structure.", "Through its 1 Se and 6 Br, Pa shares edges with 2 Pa, and a corner with 1 Pa.", "The strongest bonds, judged by their lengths, form layers, and the shortest contact between those is Br–Br at 3.39 Å.", "The formation energy is relative to tetragonal Pa, trigonal Se and solid Br₂.", "No moments survive from a start with parallel spins.", "The band gap is direct, at Γ. The valence bands are as high at the zone-boundary point k = (0, 0, 0.5), to within 0.01 eV. Here k is in the reciprocal axes of the conventional cell."]}, "run_times": {"relaxation_and_ground_state": ["The learned potential PET-MAD, first guess at the structure, which DFT may not use (11 atoms): 15 s on 4 vCPUs (Intel Xeon).", "r²SCAN+rVV10 single point, 3 runs (11 atoms): from 15 s (18 k-points) to 35 s (24 k-points, spin-polarised) on 4 vCPUs (Intel Xeon), summing to 73 s.", "r²SCAN+rVV10 relaxation, 5 runs (11 atoms): from 3 s (18 k-points, 2 steps) to 20 s (24 k-points, 10 steps) on 16 vCPUs, summing to 46 s.", "r²SCAN+rVV10 single point with band energies (11 atoms, 24 k-points, bands at 62 k-points): 9 s on 16 vCPUs (Intel Xeon).", "r²SCAN+rVV10 single point with band energies (11 atoms, 24 k-points, bands at 15 k-points): 22 s on 4 vCPUs (Intel Xeon).", "r²SCAN+rVV10+SOC single point with band energies, 2 runs (11 atoms, 18 k-points): 11 s (with a search for the band edges over many further k-points) and 13 s (bands at 8 k-points) on 16 vCPUs (Intel Xeon).", "Together these used 28 vCPU-minutes."]}}